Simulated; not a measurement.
{"property": "formation energy and charge levels of a defect in a 2D semiconductor or insulator", "host": "monolayer WS₂ (2H) under 4% biaxial tension", "formula": "WS2", "defect": "an interstitial of Ni inside the layer", "symbol": "Ni_i", "series": ["Interstitials in monolayer WS₂ under 4% biaxial tension, with what is put in changing", "Ni_i in monolayer WS₂, with the biaxial strain changing"], "method": "Plane-wave PAW DFT in our DFT code, on a free-standing monolayer that repeats only in its plane, with no symmetry and no vibrations. r²SCAN+rVV10 made 105 rough relaxations in a cell of 48 sites at one k-point, from different sites, remade bonds, random moves and net spins, and from the lowest neutral shapes among 120 relaxations in a learned potential. The search had no starts from the learned potential PET-MAD. In 3,051 other cases its starts gave a neutral form over 0.1 eV (4% of a typical gap) below the other first starts' in 1.0%, and such a form of another defect in 2.4%. That test covered only neutral states. r²SCAN+rVV10 relaxed the lowest few at each charge in the main cell of 108 sites at Γ, and HSE06, which has no dispersion here, relaxed the lowest few of those, and each charge's shape at the next. r²SCAN+rVV10 also tried HSE06's lowest. rev-vdW-DF2 relaxed only r²SCAN+rVV10's lowest, or failing that HSE06's. Each of these three functionals has its own lattice, which is strained and held. Forces were brought under 0.025 eV/Å. The charges from −2 to +2 were tried. The screened hybrid is a single point on HSE06's structure. It is r²SCAN with a share of exact exchange that follows the sheet's calculated screening, from 6% at short range to 100% at long range. Spin–orbit coupling is only in the values that name it, which are single points with any moment along the normal. Each listed charge's lowest state in the main cell was tested by our DFT code's search for lower electronic states. A charged cell is corrected to a lone defect by our own form of the dielectric-slab correction (after Komsa and others, Phys. Rev. X 4, 031044), with r²SCAN+rVV10's static polarisabilities and the far atoms' potentials.", "lab_check_and_known_error": "This kind missed its lab check for levels, sites and ionisation energies, and passed it for the type of doping. The levels were measured by tunnelling in Mo and W dichalcogenides on substrates, while these sheets are free, and are themselves uncertain by 0.1 to 0.35 eV. With spin–orbit shifts added, HSE06's one-electron levels missed 21 measured depths by 0.30 eV on average (14% of the gap, against a mark of 10%), mostly by being shallower, and ordered 87% of clearly different pairs rightly. Its charge transition levels missed 12 by 0.29 eV (15%), the screened hybrid's by 0.27 (14%), and both ordered only 55% rightly. HSE06 had the measured type of doping in 24 of 26 cases, and the site, shape or spin in 10 of 14, some of them measured on thicker crystals, and two hosts' ionisation energies missed by 3% on average. Before doubtful measurements were set aside those were 25 of 29, 10 of 15 and, for three hosts, 6%. No formation energy was checked against a measurement. In r²SCAN+rVV10, and mostly in Mo and W dichalcogenides, a cell about twice as large moved formation energies and levels by 0.02 eV on average (under 1% of the mean energy or gap), though a shallow carrier's can move by 0.2. In that functional VASP repeated 49 formation energies to 0.02 eV on average (0.7% of their mean size), and 99 levels to under 0.01 eV (0.3% of the gap). In 59 cases from across this kind, a search with three times the starts found an HSE06 state that was over 0.1 eV lower (4% of a typical gap) at 10 of 195 charges, by up to 0.85 eV, though at none in a Mo or W dichalcogenide.", "definitions": "A defect counts as named while its guests stay near their sites and no other atom leaves its own by most of a bond. Other defects of the same atoms, such as swaps, weren't searched in full. Charge transition levels are thermodynamic, between the lowest shapes and spins found at each charge, and include the weakly screened energy of charging a sheet in vacuum. Of the band gaps, only the screened hybrid's and G₀W₀'s have that energy too, so a level just beyond another method's edge (a negative depth) can be inside a free sheet's gap. The screened hybrid's depths can be a few tenths of an eV too large, as its gap is mostly wider than G₀W₀'s and lacks spin–orbit coupling. A substrate or a dielectric would narrow the gap, and make donors and acceptors shallower. A carrier spreads over the cell if its mean weight on the outer half of the atoms is over 60% of that on all. A charge that is only such a carrier isn't counted, and a method that doesn't hold a charge has no value for its levels. A defect that is positive at mid-gap acts as a donor, and one that is negative as an acceptor, while a neutral one may still be a deep trap. There two charges are given where a level lies within 0.1 eV, and a neutral defect's spread carrier counts as given up. The screening length is 2π times the in-plane polarisability. One-electron levels are Kohn–Sham eigenvalues above that method's valence band, aligned by the far atoms with no charge correction. They're among the ten bands on either side of the last filled one, less those that spread over the cell. Without spin or spin–orbit coupling each holds two electrons. HSE06's solid reservoirs have r²SCAN+rVV10's cells, which are scaled to its own minimum unless they hold layers, chains or molecules. In a limit that is rich in one of the host's elements, the monolayer sets the other's, and no further compound is considered. A method in which the monolayer is unstable against its elements has no such limits. Heights count from the bent sheet, and nearest atoms are in Å from the defect's middle, with z along the normal. Moments are Hirshfeld's. A small v is a vacancy.", "notes": ["The functionals differ over magnetic metals, and HSE06 suits them least, so formation energies from metallic Ni are less sure, though the levels don't rest on that. In HSE06, r²SCAN+rVV10 and rev-vdW-DF2 that metal has 0.9, 0.7 and 0.6 μB, and a cohesion of 3.4, 4.8 and 4.9 eV an atom.", "In HSE06 and r²SCAN+rVV10 neutral Ni_i is metastable, since the same atoms are lower as another defect, which is described at the end. No barrier between them was calculated, and no other neutral value is of that form.", "In HSE06 the level to the charge +2 lies well inside the valence band, and isn't listed.", "At the charge -2, r²SCAN+rVV10 didn't hold a further electron at the defect.", "In HSE06 the charge +1 is stable over less than 0.15 eV, which is within the method's error."], "host_values": {"lattice_constants_Å": {"HSE06": [3.285], "r²SCAN+rVV10": [3.297], "rev-vdW-DF2": [3.3]}, "bonds_in_HSE06_Å": {"W–S": [2.43]}, "band_gap_eV": {"HSE06": 1.38, "screened hybrid": 1.91, "r²SCAN+rVV10": 1.02, "rev-vdW-DF2": 1.01, "r²SCAN+rVV10 with spin–orbit coupling": 0.99}, "valence_band_from_the_vacuum_eV": {"HSE06": -5.89, "screened hybrid": -6.17, "r²SCAN+rVV10": -5.69, "rev-vdW-DF2": -5.74, "r²SCAN+rVV10 with spin–orbit coupling": -5.67}, "static_screening_length_in_r²SCAN+rVV10_Å": 41.2, "formation_energy_eV_per_formula_unit": {"HSE06": -2.58, "r²SCAN+rVV10": -2.39, "rev-vdW-DF2": -2.34}}, "formation_energy_when_neutral_eV": {"caution": "Some of these results are doubtful; see the notes after them.", "from fcc Ni": {"HSE06": 3.94, "r²SCAN+rVV10": 4.13, "rev-vdW-DF2": 4.29}, "notes_on_the_results": {"caution": ["At the charge 0 the same atoms were 2.4 eV lower as another defect, in HSE06, which isn't counted."]}}, "energy_released_as_the_free_neutral_atom_joins_the_sheet_eV": {"HSE06": -0.58, "r²SCAN+rVV10": 0.72, "rev-vdW-DF2": 0.59}, "charge_with_the_Fermi_level_at_mid_gap": {"HSE06": "0", "screened hybrid": "0", "r²SCAN+rVV10": "0", "rev-vdW-DF2": "0"}, "charges_stable_within_the_gap": {"HSE06": [1, 0, -1], "screened hybrid": [1, 0, -1]}, "charge_transition_levels": [{"transition": "(+1/0)", "caution": "Some of these results are doubtful; see the notes after them.", "from_the_vacuum_eV": {"HSE06": -5.88, "screened hybrid": -5.87, "r²SCAN+rVV10": -5.83, "rev-vdW-DF2": -5.8, "r²SCAN+rVV10 with spin–orbit coupling": -5.8}, "above_the_valence_band_eV": {"HSE06": 0.0, "screened hybrid": 0.3, "r²SCAN+rVV10": -0.14, "rev-vdW-DF2": -0.07, "r²SCAN+rVV10 with spin–orbit coupling": -0.12}, "below_the_conduction_band_eV": {"HSE06": 1.37, "screened hybrid": 1.61, "r²SCAN+rVV10": 1.16, "rev-vdW-DF2": 1.07, "r²SCAN+rVV10 with spin–orbit coupling": 1.11}, "notes_on_the_results": {"caution": ["At the charge +1 the same atoms were 2.5 eV lower as another defect, in r²SCAN+rVV10's rough search, which isn't counted. At the charge 0 the same atoms were 2.4 eV lower as another defect, in HSE06, which isn't counted."]}}, {"transition": "(0/-1)", "caution": "Some of these results are doubtful; see the notes after them.", "from_the_vacuum_eV": {"HSE06": -4.7, "screened hybrid": -4.74, "r²SCAN+rVV10": -4.77, "rev-vdW-DF2": -4.86, "r²SCAN+rVV10 with spin–orbit coupling": -4.76}, "above_the_valence_band_eV": {"HSE06": 1.18, "screened hybrid": 1.43, "r²SCAN+rVV10": 0.92, "rev-vdW-DF2": 0.88, "r²SCAN+rVV10 with spin–orbit coupling": 0.91}, "below_the_conduction_band_eV": {"HSE06": 0.19, "screened hybrid": 0.48, "r²SCAN+rVV10": 0.09, "rev-vdW-DF2": 0.13, "r²SCAN+rVV10 with spin–orbit coupling": 0.07}, "notes_on_the_results": {"caution": ["At the charge 0 the same atoms were 2.4 eV lower as another defect, in HSE06, which isn't counted. At the charge -1 the same atoms were 1.7 eV lower as another defect, in r²SCAN+rVV10's rough search, which isn't counted."]}}], "agreement_of_the_methods": "HSE06, r²SCAN+rVV10 and rev-vdW-DF2 agree on the sign of the formation energy from the elements, and span 0.35 eV, or 8% of the largest. HSE06, screened hybrid, r²SCAN+rVV10 and rev-vdW-DF2 agree on its charge at mid-gap. From the vacuum, the 4 functionals' (+1/0) levels span 0.08 eV, or 6% of HSE06's gap. From the vacuum, the 4 functionals' (0/-1) levels span 0.16 eV, or 12% of HSE06's gap.", "states": [{"charge": 1, "method": "HSE06", "net_spin_μB": 1, "structure": "One W lies in the sheet's middle plane, in a hollow, with 6 S at 2.40 (×2), 2.47 (×2) and 2.55 (×2) Å, 1 Ni at 2.43 Å and 3 W at 2.52, 2.54 and 3.57 Å. One Ni lies 1.05 Å sideways from a site of W, with 4 S at 2.24 (×2) and 2.43 (×2) Å and 4 W at 2.43, 2.57, 2.72 and 3.23 Å. From it, that site's other neighbours are 2 S at 3.68 Å.", "largest_moments_μB": ["Ni 0.82", "S 0.08", "S 0.08"], "Bader_charges_e": ["W +1.34", "Ni +0.31"], "one_electron_levels_in_the_gap_eV": {"HSE06": ["0.57: up, empty, 63% on W, 32% on S, 5% on Ni", "1.19: up, empty, 70% on W, 26% on S, 5% on Ni", "1.37: up, empty, 73% on W, 21% on S, 6% on Ni", "0.67: down, empty, 62% on W, 31% on S, 7% on Ni", "1.18: down, empty, 69% on W, 26% on S, 5% on Ni"], "r²SCAN+rVV10 with spin–orbit coupling": ["0.28: empty", "0.34: empty", "0.79 (×2): empty", "0.96 (×2): empty"]}, "charge_correction_eV": 0.72, "nearest_atoms": ["W -1.20 0.16 0.00", "Ni 1.20 -0.16 0.00", "S 2.15 -1.48 1.54", "S 2.15 -1.47 -1.54", "S -1.82 -1.56 1.56", "S -1.82 -1.56 -1.56", "S 0.24 1.49 1.51", "S 0.24 1.49 -1.51", "W -3.54 -0.77 0.00", "W -1.37 2.69 0.00", "S -2.96 1.30 1.46", "S -2.96 1.30 -1.46", "W 3.75 -0.52 0.00", "W 1.96 2.46 0.00", "W 1.96 -3.30 0.00", "S 3.60 1.45 1.50", "S 3.60 1.45 -1.50", "W -1.59 -3.40 0.00"], "next_states_found": [{"higher_by_eV": {"HSE06": 0.23}, "net_spin_μB": 3, "structure": "One W lies in the sheet's middle plane, in a hollow, with 6 S at 2.39 (×2), 2.48 (×2) and 2.56 (×2) Å, 1 Ni at 2.42 Å and 4 W at 2.52, 2.55, 3.63 and 3.88 Å. One Ni lies 1.12 Å sideways from a site of W, with 4 S at 2.26 (×2) and 2.43 (×2) Å and 4 W at 2.42, 2.57, 2.67 and 3.41 Å. From it, that site's other neighbours are 2 S at 3.68 Å."}, {"higher_by_eV": {"HSE06": 0.5}, "net_spin_μB": 1, "structure": "One W lies 0.65 Å along the normal and 1.00 Å sideways from a site of W, with 1 Ni at 2.29 Å, 6 S at 2.34 (×2), 2.61 (×2), 2.76 and 2.83 Å and 4 W at 2.73 (×2) and 3.61 (×2) Å. From it, that site's other neighbours are 1 S at 4.38 Å. One Ni lies 0.87 Å along the normal and 0.64 Å sideways from a site of W, with 4 S at 2.12, 2.33 and 2.35 (×2) Å and 3 W at 2.29 and 2.90 (×2) Å. The sheet bends by 0.2 Å across the cell. Its moments are opposed (a broken-symmetry state), so this isn't a true gap between multiplets."}]}, {"charge": 0, "method": "HSE06", "net_spin_μB": 2, "structure": "One W lies in the sheet's middle plane, in a hollow, with 6 S at 2.39 (×2), 2.48 (×2) and 2.57 (×2) Å, 1 Ni at 2.41 Å and 3 W at 2.52, 2.54 and 3.59 Å. One Ni lies 1.10 Å sideways from a site of W, with 4 S at 2.25 (×2) and 2.42 (×2) Å and 4 W at 2.41, 2.55, 2.68 and 3.33 Å. From it, that site's other neighbours are 2 S at 3.69 Å.", "largest_moments_μB": ["Ni 0.88", "W 0.49", "W 0.24", "S 0.11", "S 0.11", "W 0.10", "W -0.09"], "Bader_charges_e": ["W +1.35", "Ni +0.32"], "one_electron_levels_in_the_gap_eV": {"HSE06": ["0.15: up, filled, 63% on W, 32% on S, 5% on Ni", "1.23: up, empty, 72% on W, 25% on S", "1.06: down, empty, 64% on W, 31% on S, 5% on Ni", "1.29: down, empty, 74% on W, 24% on S"], "r²SCAN+rVV10 with spin–orbit coupling": ["0.19: filled", "0.64: empty", "0.85: empty", "0.90: empty"]}, "nearest_atoms": ["W -1.26 0.30 0.00", "Ni 1.14 0.05 0.00", "S 2.03 -1.34 1.53", "S 2.03 -1.34 -1.53", "S -1.87 -1.41 1.55", "S -1.87 -1.41 -1.55", "S 0.15 1.66 1.51", "S 0.15 1.67 -1.51", "W -3.61 -0.63 0.00", "W -1.45 2.84 0.00", "W 3.66 -0.37 0.00", "S -3.04 1.44 1.46", "S -3.04 1.44 -1.46", "W 1.88 2.63 0.00", "S 3.51 1.59 1.50", "S 3.51 1.59 -1.50", "W 1.87 -3.19 0.00", "W -1.67 -3.27 0.00"], "next_states_found": [{"higher_by_eV": {"HSE06": 0.06}, "net_spin_μB": 0, "structure": "One W lies in the sheet's middle plane, in a hollow, with 6 S at 2.39 (×2), 2.48 (×2) and 2.58 (×2) Å, 1 Ni at 2.40 Å and 3 W at 2.54 (×2) and 3.61 Å. One Ni lies 1.11 Å sideways from a site of W, with 4 S at 2.26 (×2) and 2.41 (×2) Å and 4 W at 2.40, 2.54, 2.66 and 3.36 Å. From it, that site's other neighbours are 2 S at 3.69 Å. Its moments are opposed (a broken-symmetry state), so this isn't a true gap between multiplets."}, {"higher_by_eV": {"HSE06": 0.37}, "net_spin_μB": 0, "structure": "One W lies in the sheet's middle plane, in a hollow, with 6 S at 2.37 (×2), 2.52 (×2) and 2.57 (×2) Å, 1 Ni at 2.38 Å and 3 W at 2.52, 2.55 and 3.61 Å. One Ni lies 1.14 Å sideways from a site of W, with 4 S at 2.14 (×2) and 2.30 (×2) Å and 3 W at 2.38, 2.57 and 2.63 Å. From it, that site's other neighbours are 2 S at 3.71 Å."}]}, {"charge": -1, "method": "HSE06", "net_spin_μB": 1, "structure": "One W lies in the sheet's middle plane, in a hollow, with 6 S at 2.38 (×2), 2.49 (×2) and 2.60 (×2) Å, 1 Ni at 2.39 Å and 3 W at 2.53, 2.55 and 3.61 Å. One Ni lies 1.16 Å sideways from a site of W, with 4 S at 2.26 (×2) and 2.39 (×2) Å and 3 W at 2.39, 2.53 and 2.63 Å. From it, that site's other neighbours are 2 S at 3.71 Å.", "largest_moments_μB": ["Ni 0.83", "W 0.09", "S 0.08", "S 0.08", "W -0.07"], "Bader_charges_e": ["W +1.36", "Ni +0.31"], "one_electron_levels_in_the_gap_eV": {"HSE06": ["0.04: up, filled, 62% on W, 31% on S, 7% on Ni", "0.52: up, filled, 65% on W, 31% on S", "1.31: up, empty, 75% on W, 24% on S", "0.00: down, filled, 63% on W, 31% on S, 6% on Ni", "0.56: down, filled, 64% on W, 31% on S, 6% on Ni", "1.31: down, empty, 75% on W, 24% on S"], "r²SCAN+rVV10 with spin–orbit coupling": ["0.04 (×2): filled", "0.25: filled", "0.47 (×2): filled", "0.95 (×2): empty"]}, "charge_correction_eV": 0.71, "nearest_atoms": ["W -1.24 0.26 0.00", "Ni 1.14 0.12 0.00", "S 1.95 -1.36 -1.50", "S 1.95 -1.36 1.51", "S -1.85 -1.45 1.54", "S -1.85 -1.45 -1.54", "S 0.14 1.68 1.51", "S 0.14 1.69 -1.51", "W 3.62 -0.42 0.00", "W -3.60 -0.66 0.00", "W -1.48 2.81 0.00", "S -3.06 1.41 1.45", "S -3.06 1.41 -1.45", "W 1.85 2.65 0.00", "S 3.48 1.55 1.50", "S 3.48 1.55 -1.50", "W 1.79 -3.27 0.00", "W -1.66 -3.32 0.00"], "next_states_found": [{"higher_by_eV": {"HSE06": 0.21}, "net_spin_μB": 3, "structure": "One W lies in the sheet's middle plane, in a hollow, with 6 S at 2.40 (×2), 2.47 (×2) and 2.54 (×2) Å, 1 Ni at 2.42 Å and 3 W at 2.54 (×2) and 3.68 Å. One Ni lies 1.11 Å sideways from a site of W, with 4 S at 2.26 (×2) and 2.43 (×2) Å and 4 W at 2.42, 2.54, 2.67 and 3.39 Å. From it, that site's other neighbours are 2 S at 3.68 Å."}, {"higher_by_eV": {"HSE06": 0.62}, "net_spin_μB": 3, "structure": "One W lies 0.58 Å along the normal and 1.18 Å sideways from a site of W, with 1 Ni at 2.34 Å, 6 S at 2.38 (×2), 2.54 (×2), 2.67 and 3.03 Å and 4 W at 2.66 (×2) and 3.70 (×2) Å. From it, that site's other neighbours are 1 S at 4.46 Å. One Ni lies 0.76 Å along the normal and 0.67 Å sideways from a site of W, with 4 S at 2.13, 2.23 and 2.40 (×2) Å and 3 W at 2.34 and 2.89 (×2) Å. The sheet bends by 0.2 Å across the cell."}]}], "lowest_neutral_shapes_of_the_search": [{"method": "r²SCAN+rVV10, roughly, in the small cell", "above_the_lowest_eV": 0.0, "net_spin_μB": 0, "structure": "One W lies 0.66 Å along the normal and 0.84 Å sideways from a site of W, with 1 Ni at 2.21 Å, 6 S at 2.32 (×2), 2.61 (×3) and 3.07 Å and 4 W at 2.80 (×2) and 3.54 (×2) Å. From it, that site's other neighbours are 1 S at 4.29 Å. One Ni lies 0.86 Å along the normal and 0.69 Å sideways from a site of W, with 4 S at 2.11, 2.30 and 2.35 (×2) Å and 3 W at 2.21 and 2.86 (×2) Å. The sheet bends by 0.2 Å across the cell."}, {"method": "r²SCAN+rVV10, roughly, in the small cell", "above_the_lowest_eV": 0.03, "net_spin_μB": 2, "structure": "One W lies in the sheet's middle plane, in a hollow, with 1 Ni at 2.36 Å, 6 S at 2.39 (×2), 2.47 (×2) and 2.60 (×2) Å and 4 W at 2.51, 2.54, 3.61 and 3.87 Å. One Ni lies 1.11 Å sideways from a site of W, with 4 S at 2.23 (×2) and 2.39 (×2) Å and 4 W at 2.36, 2.52, 2.63 and 3.36 Å. From it, that site's other neighbours are 2 S at 3.64 Å."}, {"method": "r²SCAN+rVV10, roughly, in the small cell", "above_the_lowest_eV": 0.23, "net_spin_μB": 2, "structure": "One W lies 0.23 Å from the sheet's middle plane, in a hollow, with 1 Ni at 2.32 Å, 6 S at 2.42 (×2), 2.46 (×2), 2.64 and 2.67 Å and 4 W at 2.53 (×2) and 3.71 (×2) Å. One Ni lies 0.69 Å along the normal and 0.64 Å sideways from a site of W, with 4 S at 2.14, 2.19, 2.42 and 2.52 Å and 3 W at 2.32, 2.84 and 2.90 Å. From it, that site's other neighbours are 2 S at 3.52 and 3.58 Å. The sheet bends by 0.2 Å across the cell."}, {"method": "r²SCAN+rVV10, roughly, in the small cell", "above_the_lowest_eV": 0.3, "net_spin_μB": 0, "structure": "One W lies 0.13 Å from the sheet's middle plane, in a hollow, with 1 Ni at 2.38 Å, 6 S at 2.40, 2.44 (×2), 2.47 and 2.62 (×2) Å and 4 W at 2.54 (×2), 3.67 and 3.72 Å. One Ni lies 0.48 Å along the normal and 0.94 Å sideways from a site of W, with 3 S at 2.15, 2.17 and 2.24 Å and 4 W at 2.38, 2.58, 2.92 and 3.11 Å. From it, that site's other neighbours are 3 S at 3.12, 3.18 and 3.76 Å."}], "the_same_neutral_atoms_as_another_defect": {"lower_by_eV": {"HSE06": 2.38, "r²SCAN+rVV10": 2.42}, "method": "HSE06", "net_spin_μB": 0, "structure": "One Ni lies 0.93 Å beyond the sheet's outer plane of atoms, in line with a site of W along the normal, with 3 S at 2.14 Å and 1 W at 2.47 Å."}, "run_times": ["r²SCAN+rVV10 single point in our DFT code (48 atoms): 14 s on 4 vCPUs (AMD EPYC).", "r²SCAN+rVV10 rough relaxations of the search, up to eight in turn, in our DFT code, 18 runs (49 atoms): 68 to 1,616 s each on 4 vCPUs (AMD EPYC 9755).", "relaxations with a learned potential, and not DFT (49 atoms): 13 s on one shared H100.", "r²SCAN+rVV10 single point in our DFT code, 6 runs (108 to 109 atoms): 31 to 157 s each on 16 vCPUs (AMD EPYC, AMD EPYC 9755, Intel Xeon).", "r²SCAN+rVV10 relaxation in our DFT code, 22 runs (109 atoms): 99 to 527 s each on 16 vCPUs (AMD EPYC 9755).", "HSE06 single point in our DFT code (108 atoms): 100 s on 16 vCPUs (AMD EPYC).", "HSE06 relaxation in our DFT code, 16 runs (109 atoms): 11 to 29 s each on one H100.", "r²SCAN+rVV10 search for a lower electronic state in our DFT code, 7 runs (109 atoms): 368 to 987 s each on 16 vCPUs (AMD EPYC 9755).", "HSE06 search for a lower electronic state in our DFT code, 5 runs (109 atoms): 43 to 83 s each on one H100.", "screened hybrid single point in our DFT code (108 atoms): 735 s on 16 vCPUs (AMD EPYC).", "screened hybrid single point with a search for a lower electronic state in our DFT code, 4 runs (109 atoms): 36 to 96 s each on one H100.", "rev-vdW-DF2 single point in our DFT code (108 atoms): 43 s on 16 vCPUs (Intel Xeon).", "rev-vdW-DF2 relaxation with a search for a lower electronic state in our DFT code, 4 runs (109 atoms): 114 to 348 s each on 16 vCPUs (AMD EPYC 9755).", "r²SCAN+rVV10 spin–orbit single point in our DFT code (108 atoms): 14 s on one H100.", "r²SCAN+rVV10 spin–orbit single point with a search for a lower electronic state in our DFT code, 4 runs (109 atoms): 16 to 33 s each on one H100."]}